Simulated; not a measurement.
{"formula": "C8H24Cl2S2Sb2Sn", "space_group": "P2_1/c", "property": "orbital make-up of the electronic states", "method": {"name": "r²SCAN+rVV10, with Löwdin's projections of the states", "program": "our DFT code", "known_error": "In our tests on 61 crystals, our DFT code and VASP agreed within 0.05 eV on a centre and 1 point on a share nine times in ten, but another choice of orbitals often changes a share by 10 to 60% of itself, and typically moves a centre by 0.1 eV, or by 0.3 for an early metal's d and 0.7 for a metal's p."}, "notes": ["Our DFT code projects the states on free atoms' orbitals, made orthogonal by Löwdin's method, and our own script averages over energy, so counts and shares are approximate.", "A shell's centre is the mean energy of the middle 80% of its filled states, over all its element's atoms, and its marks are the means around their 10% and 90% points. Its count includes its share of the bonds, so a formally empty shell has one too.", "The shares of the highest filled and the lowest empty state are means over any states that are degenerate with them. Those within 0.3 eV can differ, since a flatter band nearby can outweigh that state.", "The rest of the states lies in shells that aren't named, such as most elements' outer s, or in no orbital, as between the atoms.", "These states are calculated without spin–orbit coupling, which would split Sb 5p and Sn 5p.", "The remaining notes are on the crystal's structure and ground state.", "In a crystal of molecules, the gap in r²SCAN+rVV10 was typically 35 to 45% narrower than by G₀W₀ in our tests."], "values": {"filled_shells": {"Sn 5s": {"electrons_per_atom": 1.2, "centre_eV": -6.77, "lower_mark_eV": -13.1, "upper_mark_eV": -4.2}, "Sn 5p": {"electrons_per_atom": 1.8, "centre_eV": null, "lower_mark_eV": null, "upper_mark_eV": -1.6}, "C 2p": {"electrons_per_atom": 3.6, "centre_eV": -4.51, "lower_mark_eV": null, "upper_mark_eV": -2.2}, "Sb 5s": {"electrons_per_atom": 1.2, "centre_eV": -9.86, "lower_mark_eV": -14.0, "upper_mark_eV": -7.7}, "Sb 5p": {"electrons_per_atom": 2.3, "centre_eV": null, "lower_mark_eV": null, "upper_mark_eV": -2.4}, "H 1s": {"electrons_per_atom": 0.6, "centre_eV": -4.99, "lower_mark_eV": -6.5, "upper_mark_eV": -3.4}, "S 3p": {"electrons_per_atom": 4.7, "centre_eV": -1.27, "lower_mark_eV": -4.3, "upper_mark_eV": -0.2}, "Cl 3p": {"electrons_per_atom": 5.6, "centre_eV": -1.61, "lower_mark_eV": -3.3, "upper_mark_eV": -1.2}}, "shares_within_0.3_eV_of_the_valence_band_top_percent": {"S 3p": 66, "C 2p": 23, "Cl 3p": 4, "H 1s": 1, "Sn 5s": 1, "the rest": 4}, "shares_within_0.3_eV_of_the_conduction_band_bottom_percent": {"Sb 5s": 19, "C 2p": 19, "S 3p": 13, "H 1s": 11, "Sn 5s": 6, "Sb 5p": 4, "Cl 3p": 2, "the rest": 25}, "shares_of_the_highest_filled_state_percent": {"S 3p": 64, "C 2p": 25, "Cl 3p": 5, "Sn 5s": 2, "H 1s": 1, "the rest": 4}, "shares_of_the_lowest_empty_state_percent": {"Sb 5s": 19, "C 2p": 18, "H 1s": 14, "S 3p": 11, "Sn 5s": 7, "Sb 5p": 3, "Cl 3p": 2, "the rest": 28}}, "structure": {"cell": {"a": 9.051, "b": 9.94, "c": 12.466, "beta": 127.86}, "sites": [["Sn", "2a", 0, 0, 0], ["C", "4e", 0.1539, 0.0819, 0.9366], ["C", "4e", 0.2181, 0.044, 0.4543], ["C", "4e", 0.283, 0.5981, 0.2254], ["C", "4e", 0.4724, 0.7483, 0.5747], ["Sb", "4e", 0.2482, 0.6442, 0.0449], ["H", "4e", 0.0605, 0.1407, 0.8443], ["H", "4e", 0.2618, 0.1463, 1.0187], ["H", "4e", 0.1576, 0.1136, 0.4854], ["H", "4e", 0.2375, 0.4942, 0.216], ["H", "4e", 0.1296, 0.0327, 0.3445], ["H", "4e", 0.2153, -0.0005, 0.9183], ["H", "4e", 0.1987, 0.6676, 0.2348], ["H", "4e", 0.3569, 0.0779, 0.4931], ["H", "4e", 0.4308, 0.6085, 0.3105], ["H", "4e", 0.3967, 0.2032, 0.3447], ["H", "4e", 0.4504, 0.7523, 0.4785], ["H", "4e", 0.4666, 0.6457, 0.602], ["S", "4e", 0.03, 0.2428, 0.1127], ["Cl", "4e", 0.3213, 0.5608, 0.733]], "relaxed_in": "r²SCAN+rVV10", "starting_structure": "a measured one from the Crystallography Open Database"}, "ground_state": {"method": "r²SCAN+rVV10", "program": "our DFT code", "energy_above_hull_meV_per_atom": 110, "magnetic_order": "none"}, "notes_on_the_results": {"notes": ["Part of Sn 5p lies far down, among the s bands, which pull its lower mark down to −13.1 eV, and can pull its centre too, which comes out at −4.89 eV, so neither is given as a value.", "Part of Sb 5p lies far down, among the s bands, which pull its lower mark down to −12.4 eV, and can pull its centre too, which comes out at −4.73 eV, so neither is given as a value.", "Part of C 2p lies far down, among the s bands, which pull its lower mark down to −6.1 eV, so that isn't given as a value.", "Energies are from the valence-band top, and states are counted down to −12 eV, or −17 for Sn 5s, Sn 5p, C 2p, Sb 5s, Sb 5p, S 3p and Cl 3p. A shell may have gaps between its marks, so its centre is a mean and needn't be a level. Weight in a distant band can pull a mark far out, and the centre too.", "The remaining notes are on the crystal's structure and ground state.", "Its volume ends 7% smaller than in the measured structure from which it began. The calculation leaves out thermal and zero-point expansion."]}, "run_times": {"this_property": ["Our DFT code, r²SCAN+rVV10 single point with density of states (78 atoms, 3×3×3 k-mesh, 252-point k-mesh for the density of states): 4.5 min on 16 vCPUs (Intel Xeon)."]}}